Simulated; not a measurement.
{"formula": "SrCaIn2Br6", "space_group": "R3", "property": "refractive index and optical absorption", "method": {"name": "r²SCAN+rVV10 by independent particles, moved to HSE06's gap, without excitons, local fields, phonons or spin–orbit coupling", "program": "dft", "known_error": "In our tests on 54 crystals with direct gaps over 1.2 eV, it missed the refractive index measured below the gap by 3% on average, while Abbe numbers were about a quarter too high, and absorption near the edge was often only half the measured."}, "notes": ["The onsets rest on HSE06's gap, which is too narrow in such halides, and leave out excitons, which lower a real edge and so take back part of that error. In our tests on five, that gap lay from 1.5 eV under the measured edge of absorption to 0.3 above it.", "Coordinates of k are in the reciprocal axes of the conventional cell.", "The remaining notes are on the crystal's structure and ground state.", "The gap of a halide in r²SCAN+rVV10 is typically 25 to 35% too narrow, by our tests."], "structure": {"cell": {"a": 8.011, "c": 19.342}, "sites": [["Sr", "3a", 0, 0, 0], ["Ca", "3a", 0, 0, 0.498], ["In", "3a", 0, 0, 0.28], ["In", "3a", 0, 0, 0.7812], ["Br", "9b", 0.0743, 0.3427, 0.5694], ["Br", "9b", 0.0798, 0.7153, 0.0708]], "relaxed_in": "r²SCAN+rVV10", "starting_structure": "a calculated one from the Alexandria database"}, "values": {"refractive_index_at_long_wavelengths": 1.93, "electronic_permittivity": 3.73, "refractive_index_at_589_nm": 2.0, "refractive_index_at_589_nm_by_polarisation": {"across c": 2.01, "along c": 1.98}, "birefringence_at_long_wavelengths": 0.029, "birefringence_at_589_nm": 0.031, "abbe_number": 18, "onset_of_direct_absorption_at_1_per_μm_eV": 4.32, "onset_above_band_gap_eV": 0.12, "onset_of_direct_absorption_at_10_per_μm_eV": 4.37, "direct_absorption_at_589_nm_per_μm": 0, "efficiency_of_an_ideal_solar_cell_0.5_μm_thick_by_direct_absorption_percent": 0.0}, "ground_state": {"method": "r²SCAN+rVV10", "program": "dft", "energy_above_hull_meV_per_atom": 55, "magnetic_order": "none"}, "notes_on_the_results": {"notes": ["Every transition is moved up by 0.55 eV, which makes the least direct gap 4.30 eV, as in HSE06. The band gap in HSE06 is 4.20 eV, and without phonons nothing is absorbed between the two.", "The transition across r²SCAN+rVV10's least direct gap, at the zone-boundary point k = (0, 0, 1.5), is weak: its Kane energy 2|p|²/m is 0.03 eV, as a mean over polarisations (0.00 across c and 0.09 along c). The first transition at that point whose mean Kane energy is 1 eV or more lies 0.06 eV higher. But absorption is strong just above that gap, so the transition across the least direct gap doesn't describe the edge.", "The polarisations' onsets lie close together: their spread, from where one reaches 1 per μm to where all do, is 0.02 eV.", "Up to 11 eV, the mean ε₂, smoothed by 0.1 eV, has peaks of 4.6 at 4.8 eV, 6.5 at 6.1 eV and 3.1 at 10.1 eV."]}, "run_times": {"this_property": ["HSE06 single point with band energies (10 atoms, 16 k-points, bands at 4 k-points): 25 s on 16 vCPUs (Intel Xeon).", "r²SCAN+rVV10 single point with independent-particle optics (10 atoms, 4×4×4 k-mesh, 116 bands, k·p interpolation between the k-points): 57 s on 4 vCPUs (Intel Xeon).", "r²SCAN+rVV10 single point with independent-particle optics (10 atoms, 4×4×4 k-mesh, 1 k-point for the optics, 39 empty bands): 47 s on 4 vCPUs (Intel Xeon).", "Together these used 14 vCPU-minutes."]}}